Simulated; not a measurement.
{"material": "Ca2AgSi3", "space_group": "Fmmm (69)", "method": "Plane-wave PAW DFT in our DFT code, on a perfect, fully ordered crystal, which may really be disordered, or stable only at another pressure or temperature. The main method, r²SCAN, relaxed it at 0 K within its space group, and searched its primitive cell for a lower electronic or magnetic state. Its Fermi surface is in r²SCAN, PBEsol, LAK (the meta-GGA of Lebeda, Aschebrock and Kümmel), HSE06 and r²SCAN with spin–orbit coupling, all from that structure and any moments, with no further search. Spin–orbit coupling is left out unless it's named. The interpolated bands were cut into sheets at a row of energies, for a thermal mean at 295 K, and Chambers's formula was summed over the electrons' semiclassical orbits on them, without magnetic breakdown. Except in any section on phonons, the scattering isn't calculated. Every state is assumed to have either the same mean free path λ or the same relaxation time, whose size then cancels from the weak-field Hall coefficient.", "definitions": "The Hall tensor R is that of E = (R B) × J, and is negative for electrons. Its mean is a third of its trace. The Hall density is 1/|eR|, from that mean, and counts the carriers only for a single round pocket. ρλ is the resistivity times an equal path, and its mean is that of the mean conductivity. The Hall mobility is the size of the mean R over the mean resistivity, so in an anisotropic metal it mixes directions. It's left out where the anisotropy is extreme, or puts it above the mobility for every choice of axes. The ballistic conductance is per area of the named plane. x lies along a, y in the plane of a and b, and z at right angles to both.", "tests": "Our tests, as shares of a Hall tensor's largest component (or of 0.5e-10 m³/C, if that is more), for assumed scattering: in the main method, finer meshes and sheets moved about 4,000 metals' tensors at 0 K by a median 0.3%, about one in 100 by over 10%, and the worst by 56%. Our own sum over the triangles stands in for the orbits where the usual sheets failed, where ρλ differs over tenfold between directions, or where the tensors at 0 and 295 K lie very far apart. In PBEsol, VASP with BoltzTraP2 repeated 131 cells of up to 8 atoms within a median 2.5% for equal paths and 5% for equal times, though a tenth were over about 20% off, and the worst 73%. The finer settings moved the mean transverse magnetoresistance at 100 T nm by a median 0.3% of itself and up to 20%, where it's over 0.001%. HSE06's k-mesh is twice as coarse as the others', and neither it nor the phonons' meshes were tested.", "lab_check": "Our Hall coefficients missed their lab check, which was fixed beforehand for equal paths. In 15 nonmagnetic compounds at room temperature, two of them silicides and none an aluminide, the main method's differed from the measured ones by a median 59%, with one sign wrong, and 5 of 14 elements' signs were wrong too. For equal times the compounds' differed by 57%, with no sign wrong. With the phonons' own scattering they differed by 39%, with no sign wrong, in the 14 that gave a value. Most of the measurements are of films or were read off figures, and three doubtful ones were left out. Other studies of three of our worst misses, which we looked for only afterwards, differ from those used by up to tenfold and lie nearer to ours, so these figures may overstate our errors up to twofold.", "doubts": ["Some of these results are doubtful; see the notes after them."], "with_the_phonons'_scattering": "Its phonons weren't calculated, so its stability is unchecked too.", "Hall_coefficient_at_295_K_for_assumed_scattering_1e-10_m3_C": {"r²SCAN": {"equal_mean_free_paths": {"field along a": -1.85, "field along b": -16.5, "field along c": 13.3, "mean": -1.67}, "equal_relaxation_times": {"field along a": 1.35, "field along b": -14.3, "field along c": 17.2, "mean": 1.43}}, "PBEsol": {"equal_mean_free_paths": {"field along a": -1.44, "field along b": -18.9, "field along c": 7.55, "mean": -4.27}, "equal_relaxation_times": {"field along a": 3.98, "field along b": -13.4, "field along c": 13.8, "mean": 1.45}}, "LAK": {"equal_mean_free_paths": {"field along a": -3.6, "field along b": -18.2, "field along c": 17.3, "mean": -1.48}, "equal_relaxation_times": {"field along a": -0.729, "field along b": -16.2, "field along c": 21.7, "mean": 1.57}}, "HSE06": {"equal_mean_free_paths": {"field along a": -5.34, "field along b": -18.3, "field along c": 14.8, "mean": -2.94}, "equal_relaxation_times": {"field along a": -1.71, "field along b": -15.4, "field along c": 15.6, "mean": -0.517}}, "r²SCAN with spin–orbit coupling": {"equal_mean_free_paths": {"field along a": -2.19, "field along b": -16.7, "field along c": 13.6, "mean": -1.77}, "equal_relaxation_times": {"field along a": 1.42, "field along b": -14.2, "field along c": 17.4, "mean": 1.51}}}, "its_mean_for_equal_paths": {"sign": "All 5 methods with a value have it negative, though they share that assumption.", "range_across_methods_1e-10_m3_C": 2.79, "as_percent_of_their_mean_size": 120.0, "equal_times_give_the_opposite_sign_in": ["r²SCAN", "PBEsol", "LAK", "r²SCAN with spin–orbit coupling"]}, "from_that_mean": {"HSE06": {"sign": "as of electrons", "Hall_density_1e22_per_cm3": 2.12, "Hall_density_per_atom": 0.456, "Hall_mobility_for_each_nm_of_path_cm2_V_s": 0.441}}, "by_band_in_r²SCAN_for_equal_paths": {"about": "The bands near the Fermi level, upwards in energy, but for those with next to no part. Two that a screw axis sticks together on a face of the zone count as one.", "bands": [{"percent_of_the_conductivity": 0.0, "part_of_the_mean_Hall_coefficient_1e-10_m3_C": 0.01}, {"percent_of_the_conductivity": 47.4, "part_of_the_mean_Hall_coefficient_1e-10_m3_C": 17.2}, {"percent_of_the_conductivity": 52.6, "part_of_the_mean_Hall_coefficient_1e-10_m3_C": -18.8}, {"percent_of_the_conductivity": 0.0, "part_of_the_mean_Hall_coefficient_1e-10_m3_C": -0.018}]}, "magnetoresistance": {"about": "The rise of the resistivity in a field, in % and to no finer than 0.001, for equal paths. It depends only on the field times the path. A mean is over fields and currents along x, y and z. These values have no lab check.", "transverse_mean": {"r²SCAN": {"100 T nm": 0.7, "1000 T nm": 35.0}, "PBEsol": {"100 T nm": 0.86, "1000 T nm": 34.0}, "LAK": {"100 T nm": 0.71, "1000 T nm": 36.0}, "HSE06": {"100 T nm": 0.69, "1000 T nm": 33.0}, "r²SCAN with spin–orbit coupling": {"100 T nm": 0.69, "1000 T nm": 34.0}}, "longitudinal_mean": {"r²SCAN": {"100 T nm": 0.16, "1000 T nm": 2.6}, "PBEsol": {"100 T nm": 0.18, "1000 T nm": 3.0}, "LAK": {"100 T nm": 0.16, "1000 T nm": 2.6}, "HSE06": {"100 T nm": 0.15, "1000 T nm": 2.6}, "r²SCAN with spin–orbit coupling": {"100 T nm": 0.14, "1000 T nm": 2.6}}, "in_r²SCAN_at_100_T_nm": {"field along x": {"current along x": 0.065, "current along y": 0.79, "current along z": 0.47}, "field along y": {"current along x": 0.67, "current along y": 0.25, "current along z": 0.9}, "field along z": {"current along x": 0.69, "current along y": 0.71, "current along z": 0.16}}}, "Fermi_surface": {"r²SCAN": {"rho_lambda_1e-16_ohm_m2": {"along a": 46.7, "along b": 103.0, "along c": 72.4, "mean": 66.8}, "mean_speed_1e5_m_s": 5.09, "ballistic_conductance_1e15_S_m2": {"(001)": 0.104, "(100)": 0.146, "(010)": 0.0866, "(110)": 0.117, "(101)": 0.133, "(011)": 0.0945, "(111)": 0.114}}, "PBEsol": {"rho_lambda_1e-16_ohm_m2": {"along a": 41.3, "along b": 89.2, "along c": 71.3, "mean": 60.7}, "mean_speed_1e5_m_s": 4.61, "ballistic_conductance_1e15_S_m2": {"(001)": 0.111, "(100)": 0.163, "(010)": 0.1, "(110)": 0.131, "(101)": 0.147, "(011)": 0.102, "(111)": 0.127}}, "LAK": {"rho_lambda_1e-16_ohm_m2": {"along a": 49.3, "along b": 114.0, "along c": 75.8, "mean": 71.0}, "mean_speed_1e5_m_s": 5.14, "ballistic_conductance_1e15_S_m2": {"(001)": 0.0972, "(100)": 0.137, "(010)": 0.0783, "(110)": 0.11, "(101)": 0.126, "(011)": 0.0888, "(111)": 0.107}}, "HSE06": {"rho_lambda_1e-16_ohm_m2": {"along a": 46.2, "along b": 98.7, "along c": 76.0, "mean": 66.7}, "mean_speed_1e5_m_s": 5.9, "ballistic_conductance_1e15_S_m2": {"(001)": 0.101, "(100)": 0.147, "(010)": 0.089, "(110)": 0.118, "(101)": 0.133, "(011)": 0.0949, "(111)": 0.115}}, "r²SCAN with spin–orbit coupling": {"rho_lambda_1e-16_ohm_m2": {"along a": 46.7, "along b": 102.0, "along c": 72.7, "mean": 66.8}, "mean_speed_1e5_m_s": 5.07, "ballistic_conductance_1e15_S_m2": {"(001)": 0.104, "(100)": 0.146, "(010)": 0.0868, "(110)": 0.117, "(101)": 0.133, "(011)": 0.0945, "(111)": 0.114}}}, "at_0_K": {"Hall_coefficient_1e-10_m3_C": {"r²SCAN": {"equal_mean_free_paths": {"field along a": -2.04, "field along b": -16.2, "field along c": 15.3, "mean": -0.973}, "equal_relaxation_times": {"field along a": 1.43, "field along b": -14.2, "field along c": 17.4, "mean": 1.53}}, "PBEsol": {"equal_mean_free_paths": {"field along a": -2.1, "field along b": -18.4, "field along c": 11.2, "mean": -3.12}, "equal_relaxation_times": {"field along a": 3.86, "field along b": -13.7, "field along c": 14.4, "mean": 1.54}}, "LAK": {"equal_mean_free_paths": {"field along a": -2.65, "field along b": -16.9, "field along c": 19.3, "mean": -0.079}, "equal_relaxation_times": {"field along a": -0.567, "field along b": -16.1, "field along c": 21.8, "mean": 1.72}}, "HSE06": {"equal_mean_free_paths": {"field along a": -6.02, "field along b": -18.7, "field along c": 15.7, "mean": -3.01}, "equal_relaxation_times": {"field along a": -1.74, "field along b": -15.5, "field along c": 15.7, "mean": -0.504}}, "r²SCAN with spin–orbit coupling": {"equal_mean_free_paths": {"field along a": -2.9, "field along b": -16.9, "field along c": 15.7, "mean": -1.36}, "equal_relaxation_times": {"field along a": 1.45, "field along b": -14.2, "field along c": 17.5, "mean": 1.58}}}, "largest_change_of_a_component_with_finer_meshes_and_sheets_in_r²SCAN": {"equal_mean_free_paths": {"1e-10_m3_C": 0.026, "percent_of_the_largest_component": 0.2}, "equal_relaxation_times": {"1e-10_m3_C": 0.013, "percent_of_the_largest_component": 0.1}}}, "copper_calculated_likewise": {"Hall_coefficient_at_295_K_1e-10_m3_C": {"with_the_phonons'_scattering": {"r²SCAN": -0.399, "PBEsol": -0.389, "RPBE": -0.477}, "equal_mean_free_paths": {"r²SCAN": -0.357, "PBEsol": -0.358, "LAK": -0.35, "HSE06": -0.375}, "equal_relaxation_times": {"r²SCAN": -0.452, "PBEsol": -0.453, "LAK": -0.444, "HSE06": -0.472}}, "transverse_magnetoresistance_at_100_T_nm_percent": {"r²SCAN": 0.027, "PBEsol": 0.027, "LAK": 0.027, "HSE06": 0.028}}, "structure_in_r²SCAN": {"conventional_cell": {"lengths_A": [8.2939, 8.6572, 14.3512], "angles_deg": [90.0, 90.0, 90.0]}, "primitive_vectors_A": [[0.0, 4.3286, 7.1756], [4.147, 0.0, 7.1756], [4.147, 4.3286, 0.0]], "fractional_sites": [["Ca", 0.25, 0.25, 0.25], ["Ca", 0.75, 0.75, 0.75], ["Ca", 0.2474, 0.7526, 0.2474], ["Ca", 0.7526, 0.2474, 0.7526], ["Ag", 0.3334, 0.3334, 0.6666], ["Ag", 0.6666, 0.6666, 0.3334], ["Si", 0.162, 0.162, 0.838], ["Si", 0.838, 0.838, 0.162], ["Si", 0.8368, 0.3251, 0.1632], ["Si", 0.3251, 0.8368, 0.6749], ["Si", 0.1632, 0.6749, 0.8368], ["Si", 0.6749, 0.1632, 0.3251]]}, "notes_on_the_results": {"doubts": ["The mean Hall coefficient's sign depends on the scattering: r²SCAN's for equal paths is the opposite of that for equal times, and so may be wrong.", "In r²SCAN its bands' parts of the mean Hall coefficient for equal paths nearly cancel, so unequal scattering could change even its sign.", "In r²SCAN its ρλ differs 2.2-fold between directions, so a polycrystal's Hall coefficient can lie far from this mean."]}, "run_times": ["r²SCAN relaxation of the crystal, with a search for lower electronic states, in our DFT code (12 atoms): 305 s on 32 vCPUs (Intel Xeon).", "r²SCAN Fermi sheets at 295 K, with their orbits in a magnetic field, in our DFT code (12 atoms): 131 s on 16 vCPUs (AMD EPYC).", "r²SCAN Fermi sheets at 0 K, with their orbits in a magnetic field, in our DFT code, 2 runs (12 atoms): 43 to 111 s each on 16 vCPUs (AMD EPYC 9755, Intel Xeon).", "PBEsol Fermi sheets at 295 K, with their orbits in a magnetic field, in our DFT code (12 atoms): 63 s on 16 vCPUs (AMD EPYC).", "PBEsol Fermi sheets at 0 K, with their orbits in a magnetic field, in our DFT code (12 atoms): 21 s on 16 vCPUs (AMD EPYC).", "LAK Fermi sheets at 295 K, with their orbits in a magnetic field, in our DFT code (12 atoms): 52 s on 16 vCPUs (AMD EPYC).", "LAK Fermi sheets at 0 K, with their orbits in a magnetic field, in our DFT code (12 atoms): 70 s on 16 vCPUs (Intel Xeon).", "HSE06 Fermi sheets at 295 K, with their orbits in a magnetic field, in our DFT code (12 atoms): 136 s on 16 vCPUs (Intel Xeon).", "HSE06 Fermi sheets at 0 K, with their orbits in a magnetic field, in our DFT code (12 atoms): 73 s on 16 vCPUs (AMD EPYC).", "r²SCAN with spin–orbit coupling Fermi sheets at 295 K, with their orbits in a magnetic field, in our DFT code (12 atoms): 378 s on 16 vCPUs (Intel Xeon).", "r²SCAN with spin–orbit coupling Fermi sheets at 0 K, with their orbits in a magnetic field, in our DFT code (12 atoms): 393 s on 16 vCPUs (Intel Xeon)."]}